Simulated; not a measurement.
{"formula": "MgAl2TeO6", "space_group": "C2/c", "property": "band gap under pressure", "method": {"name": "r²SCAN, from cells of slightly less and more volume with the shape and atoms relaxed, at 0 K", "program": "dft", "known_error": "In our tests of r²SCAN on nine mostly stiff crystals without moments, the gap's dE/d ln V was on average 1.0 eV from the measured one and its dE/dP 7 meV per GPa, though a soft crystal's error per GPa can be many times that."}, "notes": ["The slopes leave out spin–orbit coupling, which can change them.", "The remaining notes are on the crystal's structure and ground state.", "The gap in r²SCAN is typically 20 to 30% too narrow, by our tests."], "values": {"gap_slope_with_pressure_meV_per_GPa": 26.2, "gap_slope_with_log_volume_eV": -2.8, "least_direct_gap_slope_with_log_volume_eV": -2.42, "hydrostatic_bulk_modulus_GPa": 107}, "structure": {"cell": {"a": 10.083, "b": 8.618, "c": 5.475, "beta": 104.35}, "sites": [["Mg", "4e", 0, 0.0938, 0.25], ["Al", "8f", 0.2089, 0.405, 0.2597], ["Te", "4e", 0, 0.7186, 0.25], ["O", "8f", 0.1047, 0.1087, 0.6469], ["O", "8f", 0.1198, 0.2398, 0.1125], ["O", "8f", 0.1653, 0.4454, 0.54]], "relaxed_in": "r²SCAN", "starting_structure": "a calculated one from the Alexandria database"}, "ground_state": {"method": "r²SCAN", "program": "dft", "energy_above_hull_meV_per_atom": 72, "band_gap_eV": 3.72, "band_gap_with_spin_orbit_eV": 3.67, "magnetic_order": "none"}, "notes_on_the_results": {"notes": ["With 2% less and more volume (steps of 0.02 in ln V), and the shape and atoms relaxed, the pressure changes by +2.27 and −1.99 GPa, which is a bulk modulus of 107 GPa. Each 1% of volume changes a by 0.23%, b by 0.48% and c by 0.34%, and the angles too.", "The r²SCAN gap changes by +59 meV when squeezed and by −53 meV when stretched, so dE/d ln V is −2.80 eV and dE/dP is 26.2 meV per GPa.", "The least direct gap changes by +45 meV when squeezed and by −52 meV when stretched, so its dE/d ln V is −2.42 eV and its dE/dP is 22.6 meV per GPa."]}, "run_times": {"this_property": ["r²SCAN relaxation in a fixed cell, 7 runs (20 atoms, 180 k-points): from 16 s (4 steps) to 27 s (6 steps) on 16 vCPUs (AMD EPYC), summing to 2.5 min.", "r²SCAN single point with band energies, 3 runs (20 atoms, 48 k-points, bands at 60 k-points): 7 to 8 s each on 16 vCPUs (AMD EPYC), summing to 23 s.", "Together these used 46 vCPU-minutes."]}}